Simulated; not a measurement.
{"formula": "Na4Ga3Ge3O12Br", "space_group": "P-43n", "property": "band gap under pressure", "method": {"name": "r²SCAN, from cells of slightly less and more volume with the shape and atoms relaxed, at 0 K", "program": "dft", "known_error": "In our tests of r²SCAN on nine mostly stiff crystals without moments, the gap's dE/d ln V was on average 1.0 eV from the measured one and its dE/dP 7 meV per GPa, though a soft crystal's error per GPa can be many times that."}, "notes": ["The remaining notes are on the crystal's structure and ground state.", "The gap in r²SCAN is typically 20 to 30% too narrow, by our tests."], "values": {"gap_slope_with_pressure_meV_per_GPa": 82.1, "gap_slope_with_log_volume_eV": -4.66, "least_direct_gap_slope_with_log_volume_eV": -4.66, "hydrostatic_bulk_modulus_GPa": 56.7}, "structure": {"cell": {"a": 9.176}, "sites": [["Na", "8e", 0.1768, 0.1768, 0.1768], ["Ga", "6c", 0.25, 0.5, 0], ["Ge", "6d", 0.25, 0, 0.5], ["O", "24i", 0.0787, 0.3604, 0.6467], ["Br", "2a", 0, 0, 0]], "relaxed_in": "r²SCAN", "starting_structure": "a calculated one from the Materials Cloud three-dimensional crystals database, as copied in the data set Massive Atomic Diversity"}, "ground_state": {"method": "r²SCAN", "program": "dft", "energy_above_hull_meV_per_atom": 0, "band_gap_eV": 4.08, "magnetic_order": "none"}, "notes_on_the_results": {"notes": ["With 2% less and more volume (steps of 0.02 in ln V), and the shape and atoms relaxed, the pressure changes by +1.19 and −1.08 GPa, which is a bulk modulus of 56.7 GPa.", "The r²SCAN gap changes by +91 meV when squeezed and by −96 meV when stretched, so dE/d ln V is −4.66 eV and dE/dP is 82.1 meV per GPa.", "The gap stays direct, so the least direct gap has nearly the same slope."]}, "run_times": {"this_property": ["r²SCAN relaxation in a fixed cell, 3 runs (46 atoms, 54 k-points, 4 steps): 28 to 39 s each on 16 vCPUs (AMD EPYC), summing to 98 s.", "r²SCAN single point with band energies, 3 runs (46 atoms, 3×3×3 k-mesh, bands at 6 k-points): 9 to 12 s each on 16 vCPUs (AMD EPYC), summing to 33 s.", "Together these used 35 vCPU-minutes."]}}